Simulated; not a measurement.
{"formula": "HoHP4O12", "space_group": "P2_1/c", "property": "Bader charges", "method": {"name": "r²SCAN, with Bader's analysis of the density", "program": "our DFT code", "known_error": "In our tests on ten compounds of lanthanides with 4f in the core, our DFT code's charge on the lanthanide was 0.03 to 0.08 e higher than VASP's, and no other element's differed by more."}, "notes": ["Sites are numbered by element in the order of the structure's list, and are given only where an element's atoms differ by 0.05 e or more.", "A Bader charge is not an oxidation state: in a salt it's usually smaller, and in an alloy it also counts how the atoms share the space.", "Our own script averages the atoms' charges, and gives any maximum of the density on a bond between two like atoms of a non-metal or metalloid to those atoms.", "The remaining notes are on the crystal's structure and ground state.", "Ho is calculated as trivalent, with its 4f electrons held in the core, so their moment and levels are left out. Its PAW file is pslibrary's, regenerated with an added f projector that was set by agreement with VASP.", "The gap in r²SCAN is usually too narrow, but the 4f levels that are left out, above all Pr's and Tb's, can really lie inside a wide gap, and make the real one narrower still."], "values": {"mean_charges_e": {"Ho": 2.37, "H": 0.67, "P": 3.89, "O": -1.55}, "charges_of_unlike_sites_e": {"O1": -1.6, "O2": -1.6, "O3": -1.54, "O4": -1.54, "O5": -1.53, "O6": -1.54, "O7": -1.53, "O8": -1.54, "O9": -1.45, "O10": -1.53, "O11": -1.6, "O12": -1.59}, "mean_basin_volumes_Å3": {"Ho": 13.1, "H": 1.4, "P": 2.9, "O": 16.7}}, "structure": {"cell": {"a": 13.639, "b": 7.121, "c": 9.607, "beta": 101.23}, "sites": [["Ho", "4e", 0.2303, 0.0564, 0.0604], ["H", "4e", 0.2893, 0.6373, 0.9444], ["P", "4e", 0.095, 0.1042, 0.713], ["P", "4e", 0.1125, 0.714, 0.7944], ["P", "4e", 0.3986, 0.152, 0.8106], ["P", "4e", 0.4009, 0.6782, 0.1254], ["O", "4e", 0.0143, 0.6776, 0.8564], ["O", "4e", 0.0825, 0.6174, 0.1862], ["O", "4e", 0.1162, 0.1408, 0.8687], ["O", "4e", 0.1354, 0.5502, 0.7098], ["O", "4e", 0.1642, 0.1735, 0.6233], ["O", "4e", 0.1913, 0.726, 0.4182], ["O", "4e", 0.3338, 0.6841, 0.6738], ["O", "4e", 0.3369, 0.0799, 0.9096], ["O", "4e", 0.3542, 0.5744, 0.9876], ["O", "4e", 0.3586, 0.2093, 0.1998], ["O", "4e", 0.4437, 0.5249, 0.2385], ["O", "4e", 0.4998, 0.7303, 0.5937]], "relaxed_in": "r²SCAN", "starting_structure": "a measured one from the Crystallography Open Database"}, "ground_state": {"method": "r²SCAN", "program": "our DFT code", "energy_above_hull_meV_per_atom": 0, "magnetic_order_without_4f_moments": "none"}, "run_times": {"this_property": ["Our DFT code, r²SCAN single point with Bader charges (72 atoms, 50 k-points): 93 s on 16 vCPUs (AMD EPYC)."]}}